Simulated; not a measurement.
{"formula": "VMoO5", "space_group": "P4/nmm", "property": "relaxed structure and ground state", "method": {"name": "BEEF-vdW", "program": "VASP 6.6.1", "in_general": "The crystal is relaxed with density functional theory in VASP, a plane-wave PAW code, using BEEF-vdW, a nonlocal van der Waals functional that was trained on molecules, solids and surfaces, with spin. DFT starts from a learned potential's guess (PET-MAD or PET-OMat) where that lies near the starting structure, and from the starting structure too where the guess goes far. A few collinear magnetic orders are tried wherever a moment survives, and the relaxation keeps the starting symmetry unless such an order lowers it. All this is at 0 K, for perfectly ordered crystals, without zero-point energy, spin–orbit coupling or a Hubbard U. VASP gives the energies, forces and stresses, and our own optimiser moves the atoms and the cell, with the stress corrected for the finite cutoff."}, "values": {"volume_Å3_per_atom": 15.38, "density_g_per_cm3": 3.5, "formation_energy_eV_per_atom": -2.167, "band_gap_eV": 0.95, "least_direct_gap_eV": 0.95, "magnetic_order": "antiferromagnetic", "net_spin_moment_μB_per_formula_unit": 0.0, "largest_atomic_spin_moment_μB": 0.57}, "structure": {"origin_choice": 2, "cell": {"a": 6.696, "c": 4.803}, "sites": [["V", "2c", 0.25, 0.25, 0.3223], ["Mo", "2a", 0.75, 0.25, 0], ["O", "2c", 0.25, 0.25, 0.6541], ["O", "8i", 0.25, 0.5344, 0.2162]], "relaxed_in": "BEEF-vdW", "starting_structure": "a measured one from the Crystallography Open Database", "before_relaxation": {"space_group": "P4/n", "origin_choice": 2, "cell": {"a": 6.608, "c": 4.265}, "sites": [["V", "2c", 0.25, 0.25, 0.3395], ["Mo", "2a", 0.25, 0.75, 0], ["O", "2c", 0.25, 0.25, 0.7327], ["O", "8g", 0.0377, 0.7034, 0.7597]]}}, "measured": ["The calculation began from the structure of COD 1535988 (Acta Chemica Scandinavica 20, 722, 1966)."], "notes_on_the_results": {"notes": ["Relaxed VMoO₅: space group P4/nmm, 14 atoms in the primitive cell, 15.38 Å³ per atom, 3.50 g/cm³", "The crystal began in space group P4/n with 14 atoms in the primitive cell, and ended within 0.03 Å of this higher symmetry.", "Neighbours: V has 5 O (1 at 1.59 and 4 at 1.97 Å) [VO₅ square pyramid]. Mo has 4 O at 1.78 Å [MoO₄ tetrahedron]. O1 has 1 V at 1.59 Å. O2 has 1 Mo at 1.78 Å and 1 V at 1.97 Å (Mo–O–V 159°). The shortest V–Mo distance is 3.69 Å.", "The strongest bonds, judged by their lengths, form layers, and the shortest contact between those is V–O at 3.21 Å.", "DFT ends in this structure both from the starting structure and from a learned potential's guess.", "Formation energy: −2.167 eV per atom, from bcc V (space group Im-3m), bcc Mo (space group Im-3m) and O₂ molecules.", "Magnetism: antiferromagnetic, with no net moment. Spins are parallel out to 4.80 Å, and opposed in all of the V–V pairs at 5.03 Å and in all at 5.66 Å. The spins form alternating (100) layers, 3.3 Å apart. The moments within atomic spheres, whose radii are about 0.4 of each atom's shortest bond and so grow with it, are V ±0.57, O1 ±0.08 μB.", "No state is clearly lower than this one, of those found from 20 collinear starts. On one structure close to the final one, rougher runs with fewer k-points give the states these energies in meV per V, by the share of V–V pairs that are opposed: all at 4.80 Å and none at 5.03 Å, −56; this order (none at 4.80 Å and all at 5.03 Å), −56; none at 4.80 Å and half at 5.03 Å, −30; all at 4.80 Å and half at 5.03 Å, −29; parallel, 0. With each relaxed and with the full k-points, this state lies 51 meV per V below parallel spins. The list leaves out further states, from +0.1 up. In the list, the state at 0 is a metal.", "Band gap (BEEF-vdW): 0.95 eV, direct, at M. The valence bands are as high at A, to within 0.01 eV."]}, "run_times": {"this_calculation": ["VASP, BEEF-vdW single point, 16 runs (14 atoms): from 43 s (24 k-points, spin-polarised, light settings) to 5.7 min (128 k-points, spin-polarised) on 16 vCPUs, summing to 32 min.", "VASP, BEEF-vdW single point, 13 runs (28 atoms, spin-polarised, light settings): from 2.5 min (36 k-points) to 7.5 min (32 k-points) on 32 vCPUs, summing to 61 min.", "The learned potential PET-OMat, finite-difference Hessian to precondition DFT's relaxation, 15 runs: from 10 s (14 atoms) to 13 s (28 atoms) on 4 vCPUs (AMD EPYC), summing to 2.9 min.", "VASP, BEEF-vdW relaxation, 12 runs (14 atoms): from 3.7 min (48 k-points, spin-polarised, 3 steps) to 20 min (48 k-points, spin-polarised, 10 steps) on 16 vCPUs, summing to 99 min.", "VASP, BEEF-vdW relaxation, 3 runs (28 atoms, spin-polarised): from 7.7 min (18 k-points, 3 steps) to 15 min (64 k-points, 3 steps) on 32 vCPUs (AMD EPYC), summing to 37 min.", "VASP, BEEF-vdW single point with band energies (14 atoms, 128 k-points, bands at 104 k-points, spin-polarised): 12 min on 16 vCPUs (AMD EPYC).", "Together these used 91 vCPU-hours."]}}